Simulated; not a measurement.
{"formula": "Co", "space_group": "P6_3/mmc", "property": "the elastic constants, and the bulk, shear and Young's moduli", "method": {"name": "small strains, starting from the crystal as relaxed in rVV10", "program": "VASP 6.6.1", "run_in": "rVV10", "as_run": ["VASP strained the relaxed crystal, in rVV10."], "in_general": "The cell is strained slightly along each independent direction, its atoms are relaxed, and the elastic constants are read from the stresses, in the ground state's own method and magnetic order. The moduli are Hill's means for a dense polycrystal at 0 K. They say how a perfect crystal gives at first, and nothing of when it yields or breaks. Our DFT code, VASP or ABINIT gives the forces and stresses, and our own scripts fit the constants to them. Outside our DFT code they also relax the atoms, and they correct VASP's stress for its cutoff."}, "notes": ["VASP strained the relaxed crystal, in rVV10."], "values": {"bulk_modulus_in_GPa": 217, "shear_modulus_in_GPa": 104, "Young's_modulus_in_GPa": 269}, "structure": {"cell": {"a": 2.504, "c": 4.049}, "sites": [["Co", "2c", "1/3", "2/3", 0.25]], "relaxed_in": "rVV10", "starting_structure": "a measured one from the Crystallography Open Database"}, "notes_on_the_results": {"notes": ["Elastic constants in GPa (atoms relaxed under strains of about 2%, x along a and y in the plane of a and b): C₁₁ = 364, C₁₂ = 174, C₁₃ = 116, C₃₃ = 412, C₄₄ = 95.0.", "A polycrystal, by Hill's mean: bulk modulus 217 GPa, shear modulus 104 GPa, Young's modulus 269 GPa, Poisson's ratio 0.29."]}, "run_times": {"this_calculation": ["The learned potential PET-OMat, finite-difference Hessian to precondition DFT's relaxation, 5 runs (2 atoms): 1 to 7 s each on 4 vCPUs (AMD EPYC), summing to 16 s.", "VASP, rVV10 relaxation in a fixed cell for the elastic constants, 5 runs (2 atoms, 20,480 k-points, spin-polarised): from 2.3 min (1 step) to 71 min (3 steps) on 16 vCPUs, summing to 2.1 h.", "Together these used 34 vCPU-hours."]}}